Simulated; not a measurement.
{"formula": "CaSnF6", "space_group": "R-3", "property": "point defect", "of": {"defect": "interstitial F"}, "method": {"name": "r²SCAN supercell at one k-point, searched from several starting structures in PBEsol, relaxed in VASP, given its energies by single points in our DFT code, corrected for its size, and set against HSE06's band edges", "program": "VASP 6.6.1 for the supercells' structures, with our DFT code for their energies, our DFT code for the band edges and the permittivity, and pydefect 0.10.1 for the correction", "known_error": "This sort of defect wasn't checked systematically, but donors' levels deeper than 0.1 eV were 0.4 eV from measured ones on average, and anion vacancies' 0.6 eV; formation energies were 0.5 eV off for Schottky and Frenkel pairs, nearly all in halides, and a like calculation of neutral oxygen vacancies was 0.8 eV off. All those tests but the oxygen vacancies' had VASP's energies for the supercells, and not our DFT code's. The cells weren't relaxed again in our DFT code, which would usually change the energies only slightly. A capture's relaxation and emission peak are more sensitive to that."}, "notes": ["Charges from +1 to −1 were calculated, in a supercell of 48 atoms whose images lie 10.0 Å apart. There, at one mean-value k-point, away from Γ, VASP relaxed eleven defect structures with PBEsol, and then, with r²SCAN, the best at each charge that the defect held. A relaxation stops, often at its first step in the second functional, once it is predicted to gain under 4 meV more in the first or 8 meV in the second, and that gain is counted. One that runs out of steps may have up to 50 meV left. The size correction (after Kumagai and Oba) uses a static permittivity of 4.6 to 4.9 by axis.", "The remaining notes are on the crystal's structure and ground state.", "The gap of a halide in r²SCAN is typically 25 to 35% too narrow, by our tests."], "caution": "Some of these results are doubtful; see the notes after them.", "structure": {"cell": {"a": 5.678, "c": 14.707}, "sites": [["Ca", "3a", 0, 0, 0], ["Sn", "3b", 0, 0, 0.5], ["F", "18f", 0.0237, 0.4214, 0.2442]], "relaxed_in": "r²SCAN", "starting_structure": "a calculated one from the Materials Project"}, "values": {"host_band_gap_eV": 8.15, "stable_charges": [1, 0, -1], "transition_levels": [{"charges": "+1/0", "above_valence_band_eV": 1.3, "below_conduction_band_eV": 6.85}, {"charges": "0/-1", "above_valence_band_eV": 2.96, "below_conduction_band_eV": 5.18}], "formation_energy_with_fermi_level_at_valence_band_top_eV": {"+1": 0.6, "0": 1.9, "-1": 4.87}, "formation_energy_with_fermi_level_in_mid_gap_eV": 0.79, "growth_for_these_energies": {"favours_the_defect": "most", "chemical_potentials_from_elements_at_0_K_eV": {"F": -1.09}, "in_equilibrium_with": ["F₂ gas at 1000 K and 1 bar"]}, "opposite_growth": {"chemical_potentials_from_elements_at_0_K_eV": {"F": -3.29}, "in_equilibrium_with": ["solid CaF₂ from the Materials Project", "solid CaSn₂F₆ from the Materials Project"], "adds_to_formation_energy_eV": 2.2}, "unpaired_electrons": {"+1": null, "0": 1, "-1": 0}, "capture_of_a_carrier": {"charge_before": 0, "captures": "electron", "zero_phonon_line_eV": 5.18, "relaxation_energy_eV": null, "mean_phonon_energy_meV": null, "huang_rhys_factor": null, "classical_barrier_to_nonradiative_capture_eV": null, "emission_peak_if_radiative_eV": null, "emission_width_at_300_K_eV": null}}, "ground_state": {"method": "r²SCAN", "program": "our DFT code", "energy_above_hull_meV_per_atom": 0, "magnetic_order": "none"}, "notes_on_the_results": {"notes": ["Aligned by the mean electrostatic potential, HSE06's valence-band top lies 1.12 eV below r²SCAN's, and its conduction-band bottom 0.32 eV above r²SCAN's, whose gap is 6.71 eV with the supercell's settings. These values leave out spin–orbit coupling, which hardly changes the ground state's gap. Unless it is said below, a deep level stays put while those edges move, so its depth changes by that edge's shift.", "The formation energies and levels are from single points in our DFT code with r²SCAN, at the same k-point, on the structures that VASP relaxed: the perfect cell's and the defect's at charges of +1, 0 and −1. The elements' energies are our DFT code's too, as the chemical potentials are. The structures, the spins, the orbitals that decide which states count and the relaxation that follows a capture are VASP's. So are r²SCAN's own gap and band edges above, and the energy by which the perfect crystal traps a carrier, which therefore compares only roughly with the energies here.", "At a charge of −1, it has 1 Sn at 2.06 Å, 1 Ca at 2.29 Å and 2 F at 2.39 to 2.42 Å, and one F atom has moved 0.9 Å away from it. At a charge of 0, with one unpaired electron and 93% of the atoms' spin on two F, it has 2 F at 1.96 to 2.39 Å, 1 Sn at 2.15 Å and 1 Ca at 2.36 Å, and 2 F atoms have moved 0.6 to 0.7 Å away from it. At a charge of +1, it has 2 F at 1.58 to 1.85 Å, and one F atom has moved 0.9 Å off its site.", "From its element at 0 K, whatever else that would form, it costs 1.09 eV less.", "At a charge of 0 the defect can capture an electron from the conduction-band bottom, which frees 5.18 eV. The energy that the atoms then give to phonons is too sensitive to the small forces that were left on the initial structure, so it isn't given, and nor is what follows from it. Any error in HSE06's gap passes into these energies. The electron is taken from its band's edge, though by this method it first traps itself in this crystal, by 1.31 eV, which would lower the zero-phonon line by as much.", "The spin isn't settled, since with two unpaired electrons the charge of +1 lies only about 0.05 eV higher than with none.", "F₂ is taken as no richer than at 1000 K and 1 bar, and all else is at 0 K. With the Fermi level less than 3.28 eV below the conduction-band bottom its energy is below zero, so it would form until it had pushed the Fermi level back.", "By this method, the last hole at a charge of +1 is bound hardly more deeply, if at all, than one that traps itself in the perfect crystal, which gains 1.93 eV with its self-interaction avoided. So it may belong or pass to the host, and that charge may not be stable. Each charge's spin was chosen at a k-point that splits degenerate levels, and in PBEsol unless another came close there, so a higher one may be the true one. Only its likeliest places were calculated, so a lower one may have been missed. Only the nearest neighbours are listed, so longer bonds may be left out. HSE06 often makes so wide a gap too narrow, by a few tenths of an eV or, in the widest, by over 2 eV, so levels may lie further from one edge or both than is given, and one just inside the true gap may be missed. The edges' error also passes into the formation energies of charged states, and of those with a shallow or localised carrier."]}, "run_times": {"this_property": ["Our DFT code, r²SCAN single point (8 atoms, 4×4×4 k-mesh): 5 s on 4 vCPUs (AMD EPYC).", "Our DFT code, HSE06 single point (8 atoms, 50 k-points): 15 s on 16 vCPUs (AMD EPYC).", "Our DFT code, r²SCAN single point with band energies (8 atoms, 5×5×5 k-mesh, bands at 4 k-points): 6 s on 4 vCPUs (AMD EPYC).", "Our DFT code, r²SCAN DFPT Γ-point phonons, permittivity and Born charges with their ground state (8 atoms, 4×4×4 k-mesh, further k-points of its own for the field's response): 10 s on 16 vCPUs (AMD EPYC).", "pydefect, finite-size charge corrections, 14 runs: 2 to 3 s each on 4 vCPUs (AMD EPYC), summing to 37 s.", "Our DFT code, r²SCAN single point, 4 runs (1 k-point): from 19 s (49 atoms, charged cell) to 44 s (48 atoms) on 4 vCPUs (Intel Xeon), summing to 2.0 min.", "Its runs, timed or not, include those on the perfect crystal, and any on an element, but not those behind its hull of competing phases."]}}